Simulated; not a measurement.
{"formula": "Y5SbSe5", "space_group": "C2/m", "property": "band gap", "method": {"name": "HSE06, without phonons or spin–orbit coupling, but for the values that name the coupling", "program": "dft", "known_error": "In our tests HSE06 closed several narrow gaps, of up to 0.3 eV, and an optical one of 0.75 eV. A zero can also be false where the real crystal has a lower symmetry."}, "notes": ["The calculation keeps the crystal's symmetry, so it could miss a gap that needs orbitals or charges to order, or atoms to pair."], "structure": {"cell": {"a": 12.948, "b": 5.826, "c": 8.227, "beta": 108.24}, "sites": [["Y", "2a", 0, 0, 0], ["Y", "4i", 0.332, 0, 0.6569], ["Y", "4i", 0.3345, 0, 0.1784], ["Sb", "2b", 0, 0.5, 0], ["Se", "2d", 0, 0.5, 0.5], ["Se", "4i", 0.1644, 0, 0.3351], ["Se", "4i", 0.1708, 0, 0.8375]], "relaxed_in": "r²SCAN+rVV10", "starting_structure": "a calculated one from the Alexandria database"}, "values": {"band_gap_eV": 0.0, "band_gap_with_spin_orbit_eV": 0.0}, "ground_state": {"method": "r²SCAN+rVV10", "program": "dft", "energy_above_hull_meV_per_atom": 26, "band_gap_eV": 0.0, "band_gap_with_spin_orbit_eV": 0.0, "magnetic_order": "none"}, "notes_on_the_results": {"notes": ["When HSE06 is made self-consistent with spin–orbit coupling, there is still no gap."]}, "run_times": {"this_property": ["HSE06 single point with band energies (11 atoms, 75 k-points, bands at 9 k-points): 41 s on 16 vCPUs (AMD EPYC).", "r²SCAN+SOC single point with band energies (11 atoms, 108 k-points, with a search for the band edges over many further k-points): 25 s on 16 vCPUs (AMD EPYC).", "HSE06+SOC single point with band energies (11 atoms, 75 k-points, bands at 4 k-points): 3.3 min on 32 vCPUs (AMD EPYC).", "r²SCAN single point (11 atoms, 36 k-points): 9 s on 4 vCPUs (AMD EPYC).", "r²SCAN single point (11 atoms, 288 k-points): 12 s on 16 vCPUs (AMD EPYC).", "r²SCAN single point with band energies (11 atoms, 180 k-points, bands at 252 k-points): 17 s on 16 vCPUs (AMD EPYC).", "Together these used 2.2 vCPU-hours."]}}